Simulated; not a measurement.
{"formula": "K3HfS3", "space_group": "C2/m", "property": "refractive index and optical absorption", "method": {"name": "r²SCAN+rVV10 by independent particles, moved to HSE06's gap, without excitons, local fields, phonons or spin–orbit coupling", "program": "dft", "known_error": "In our tests on 54 crystals with direct gaps over 1.2 eV, it missed the refractive index measured below the gap by 3% on average, while Abbe numbers were about a quarter too high, and absorption near the edge was often only half the measured."}, "notes": ["Coordinates of k are in the reciprocal axes of the conventional cell."], "caution": "Some of these results are doubtful; see the notes after them.", "structure": {"cell": {"a": 8.639, "b": 12.892, "c": 7.609, "beta": 101.01}, "sites": [["K", "4g", 0, 0.1716, 0], ["K", "4h", 0, 0.2638, 0.5], ["K", "4i", 0.3888, 0, 0.1508], ["Hf", "4i", 0.1742, 0, 0.64], ["S", "4i", 0.097, 0, 0.3078], ["S", "8j", 0.2004, 0.3487, 0.2202]], "relaxed_in": "r²SCAN+rVV10", "starting_structure": "a calculated one from the Alexandria database"}, "values": {"refractive_index_at_long_wavelengths": 2.36, "electronic_permittivity": 5.74, "refractive_index_at_589_nm": 1.89, "refractive_index_at_589_nm_by_polarisation": {"at 13° from a": 1.22, "along b": 2.04, "at 24° from c": 2.4}, "birefringence_at_long_wavelengths": 0.935, "birefringence_at_589_nm": 1.185, "abbe_number": null, "onset_of_direct_absorption_at_1_per_μm_eV": 1.0, "onset_above_band_gap_eV": 0.22, "onset_of_direct_absorption_at_10_per_μm_eV": 1.26, "direct_absorption_at_589_nm_per_μm": 4.3, "efficiency_of_an_ideal_solar_cell_0.5_μm_thick_by_direct_absorption_percent": 21.9}, "ground_state": {"method": "r²SCAN+rVV10", "program": "dft", "energy_above_hull_meV_per_atom": 62, "magnetic_order": "none"}, "notes_on_the_results": {"notes": ["Every transition is moved up by 0.26 eV, which makes the least direct gap 1.00 eV, as in HSE06. The band gap in HSE06 is 0.78 eV, and without phonons nothing is absorbed between the two.", "The transition across r²SCAN+rVV10's least direct gap, at a point near k = (0.38, 0, 0.04), is weak: its Kane energy 2|p|²/m is 0.63 eV, as a mean over polarisations. No transition at that point up to 3.0 eV higher has a mean Kane energy of 1 eV.", "Some polarisation reaches 1 per μm at 1.00 eV, and at 1.26 eV all of them do, a spread of 0.26 eV. The first polarisation lies at 3° from a and the last along b, 90° apart.", "Up to 8 eV, the mean ε₂, smoothed by 0.1 eV, has 5 peaks, of which the lowest in energy and the most prominent are 7.6 at 1.3 eV, 1.7 at 3.4 eV, 5.2 at 5.6 eV and 4.1 at 7.3 eV.", "Light of 589 nm lies above the direct gap, so the index there is the real part of a complex one, which we haven't tested and which can change fast with the wavelength. The mean index rises by 0.2218 from 656 to 486 nm, for an Abbe number of 4.0, which doesn't count, since the crystal absorbs at or near those wavelengths.", "The mean indices, the absorption, its onsets and the efficiency are from n and k averaged over the three principal polarisations, whose permittivities are the eigenvalues of the complex tensor. The electronic permittivity is the mean of those eigenvalues in the static limit, and so needn't be the mean index squared. At 589 nm the three polarisations have indices of 1.22, 2.04 and 2.40, and coefficients 4πk/λ of 9.3, 0.90 and 2.8 per μm. The onsets that are given for single polarisations are for linear ones, which needn't be these. Where the polarisations differ much, a real film or powder can be far from their mean, depending on its grains' size and orientation.", "Sunlight (AM1.5G) offers 55.7 mA/cm² above the band gap of 0.78 eV, of which a film 500 nm thick on a mirror, with no reflection at its front, absorbs 48.0 by direct transitions. With only the radiative loss of a perfect absorber with that gap, a film's efficiency would be 21.9%.", "The onsets share the error of HSE06's gap. In our tests on 27 semiconductors to which it gave under 1 eV, HSE06 missed the measured gap by 0.2 eV on average.", "The remaining notes are on the crystal's structure and ground state.", "At its size, the gap in r²SCAN+rVV10 is typically 20 to 40% too narrow, by our tests, and can be under half the real one."]}, "run_times": {"this_property": ["HSE06 single point with band energies (14 atoms, 48 k-points, bands at 5 k-points): 25 s on 32 vCPUs (AMD EPYC).", "r²SCAN+rVV10 single point with independent-particle optics (14 atoms, 96 k-points, 48-point k-mesh for the optics, 155 bands, k·p interpolation between the k-points): 37 s on 16 vCPUs (AMD EPYC).", "r²SCAN+rVV10 single point with independent-particle optics (14 atoms, 96 k-points, 1 k-point for the optics, 33 empty bands): 15 s on 16 vCPUs (AMD EPYC).", "Together these used 27 vCPU-minutes."]}}